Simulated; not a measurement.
{"formula": "La4Ti3O12", "space_group": "R-3", "property": "Seebeck coefficient against doping and temperature", "of": {"carriers": "holes"}, "method": {"name": "Boltzmann equation at a constant relaxation time, on HSE06's bands with spin–orbit coupling, as our own script fitted them to its levels and r²SCAN's", "program": "The DFT code and BoltzTraP2 26.3.1", "known_error": "In our only tests with gaps over 1 eV in r²SCAN, on three oxides and TiCoSb, whose gaps reach 2.2 eV, it fell short of all 14 measured coefficients, typically by a third. Our checks add no k-points between the lines that a note describes, so a value can occasionally be off by several times what they show, above all where many bands cross near an edge, as in a supercell."}, "notes": ["Each mass is that of one parabolic band with as many holes and the same conductivity or Seebeck coefficient.", "The values without an axis are for grains of all orientations side by side.", "While one sign of carrier conducts, the coefficient depends on how the relaxation time changes with energy, and not on its length. The second set of values has scattering in proportion to the density of states, which in doped crystals missed measurements by more, nearly always falling short, and sometimes had the wrong sign.", "Doping only moves the Fermi level in the static crystal's bands, which is crude at 10²¹ per cm³. Phonon drag and polarons are left out, and whether the crystal can be so doped or so heated isn't calculated.", "The remaining notes are on the crystal's structure and ground state.", "In a wide-gap oxide of Ti, V, Nb, Ta, Mo or W, the gap in r²SCAN is typically 0 to 15% below the measured edge of absorption, by our tests."], "caution": "Some of these results are doubtful; see the notes after them.", "values": {"net_doping_per_cm3": [1e+18, 1e+19, 1e+20, 1e+21], "seebeck_coefficient_microvolt_per_K": {"300 K": [679, 482, 294, 138], "600 K": [780, 582, 384, 192], "900 K": [825, 626, 428, 232]}, "seebeck_coefficient_with_scattering_by_density_of_states_microvolt_per_K": {"300 K": [566, 368, 179, 56], "600 K": [693, 495, 299, 124], "900 K": [759, 560, 363, 173]}, "seebeck_coefficient_by_axis_microvolt_per_K": {"a": {"300 K": [715, 518, 326, 151], "600 K": [798, 600, 402, 207], "900 K": [842, 643, 445, 249]}, "c": {"300 K": [658, 461, 274, 127], "600 K": [765, 567, 370, 180], "900 K": [809, 611, 413, 217]}}, "conductivity_over_relaxation_time_1e18_per_ohm_m_s": {"300 K": [0.012, 0.12, 1.2, 9.9], "600 K": [0.0081, 0.081, 0.8, 7.2], "900 K": [0.0058, 0.058, 0.58, 5.3]}, "conductivity_over_relaxation_time_by_axis_1e18_per_ohm_m_s": {"a": {"300 K": [0.0067, 0.067, 0.67, 6.5], "600 K": [0.0054, 0.054, 0.54, 5.0], "900 K": [0.0042, 0.042, 0.42, 3.9]}, "c": {"300 K": [0.024, 0.24, 2.2, 16], "600 K": [0.014, 0.14, 1.3, 12], "900 K": [0.0091, 0.091, 0.9, 8.1]}}, "fermi_level_below_the_valence_band_top_eV": {"300 K": [-0.13, -0.07, -0.01, 0.07], "600 K": [-0.34, -0.22, -0.1, 0.03], "900 K": [-0.58, -0.4, -0.22, -0.03]}, "conductivity_mass_in_electron_masses": {"300 K": [2.3, 2.3, 2.4, 2.9], "600 K": [3.5, 3.5, 3.5, 3.9], "900 K": [4.8, 4.8, 4.9, 5.3]}, "seebeck_mass_in_electron_masses": {"300 K": [4.2, 4.2, 4.5, 5.4], "600 K": [4.6, 4.6, 4.6, 4.5], "900 K": [4.3, 4.3, 4.3, 4.2]}, "highest_power_factor_over_relaxation_time_1e10_W_per_m_K2_s": {"300 K": 19, "600 K": 27, "900 K": 29}, "doping_at_that_power_factor_per_cm3": {"300 K": 9e+20, "600 K": 1e+21, "900 K": 1e+21}, "seebeck_coefficient_at_that_power_factor_microvolt_per_K": {"300 K": 148, "600 K": 192, "900 K": 232}, "gap_of_these_bands_eV": 4.55}, "structure": {"cell": {"a": 5.562, "c": 26.213}, "sites": [["La", "6c", 0, 0, 0.134], ["La", "6c", 0, 0, 0.2877], ["Ti", "3a", 0, 0, 0], ["Ti", "6c", 0, 0, 0.4245], ["O", "18f", -0.0011, 0.4408, 0.2921], ["O", "18f", 0.0056, 0.5697, 0.8778]], "relaxed_in": "r²SCAN", "starting_structure": "a measured one from the Crystallography Open Database"}, "ground_state": {"method": "r²SCAN", "program": "dft", "energy_above_hull_meV_per_atom": 9, "magnetic_order": "none"}, "notes_on_the_results": {"notes": ["The bands are r²SCAN's, corrected by a fit to HSE06's own levels at 35 k-points. Near the edges the fit misses a point that is left out of it by about 3 meV, on average.", "The bands have a gap of 4.55 eV, against a gap of 3.42 eV in r²SCAN with spin–orbit coupling. HSE06 places f bands only roughly, so these results would be unreliable if the narrow f bands of La lay near a band edge, which this calculation doesn't tell.", "Within 0.3 eV of their top, the valence bands have maxima at Γ (one valley), at the zone-boundary point k = (0.5, 0, 0.5) (3 valleys, 0.06 eV lower), at Γ (one valley, 0.15 eV lower), at a point near k = (0.26, 0.05, 1.21) (6 valleys, 0.21 eV lower) and further off at other points. Here k is in the reciprocal axes of the conventional cell. Valleys with a barrier of under 15 meV between them count as one. Where two bands cross, the interpolation can make the crossing look like a valley.", "The sums count the calculated bands' states within 1.2 eV of the band edges, with BoltzTraP2's limit on the Fermi function's argument (fd._FD_XMAX) set to 60. For the second set, our script finds the mean squared velocity at each energy in bins of 0.005 meV, on up to eight randomly shifted k-meshes.", "BoltzTraP2 interpolated the bands from 482 k-points that symmetry leaves distinct, and misses further points near the edges by about 1 meV. The crystal's lattice planes lie up to 8.7 Å apart, so each k-point near a band edge was put on a line of 16 across the zone, at right angles to those planes. As a check, the sums were repeated with lines of half as many, and with a Fourier series that is smoother from one line to the next, each time with other random shifts. That changes the given tables of Seebeck coefficients and conductivities by 2% or less, with a coefficient's size taken as at least 86 μV/K and at most 500.", "The highest power factor is sought among the dopings of 10¹⁷ to 10²¹ per cm³ that give the coefficient the carriers' own sign, and leave the Fermi level within 0.5 eV of the gap. At 600 and 900 K it is still rising at one of those limits."]}, "run_times": {"this_property": ["r²SCAN+SOC single point with band energies, 10 runs (19 atoms, 49 k-points): from 17 s (bands at 3 k-points) to 5.9 min (bands at 75 k-points) on 16 vCPUs, summing to 28 min.", "Gaussian-process model of a hybrid's correction to the bands, 3 runs: 2 s each on 4 vCPUs (AMD EPYC), summing to 6 s.", "HSE06+SOC single point with band energies, 3 runs (19 atoms, 25 k-points, light settings): from 8.3 min to 12 min (both of those: bands at 9 k-points) on 16 vCPUs (AMD EPYC), summing to 32 min.", "BoltzTraP2, band interpolation and Boltzmann transport, 3 runs (19 atoms, 22 bands): from 33 s to 36 s (both of those: 482 irreducible k-points) on 4 vCPUs (AMD EPYC), summing to 1.7 min.", "BoltzTraP2, band interpolation and search for valleys (19 atoms, 22 bands, 190 irreducible k-points): 5 s on 4 vCPUs (AMD EPYC).", "Together these used 16 vCPU-hours."]}}